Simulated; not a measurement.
{"formula": "Ca3GaAlSn2", "space_group": "Imm2", "property": "plasma frequency and Fermi velocity", "method": {"name": "r²SCAN", "program": "The DFT code and BoltzTraP2 26.3.1", "known_error": "In our tests on 28 metals, its plasma frequencies missed the measured ones by 13% in the median and were mostly too high, most of all in the magnets Fe and FeSn, at 1.7 and 2.6 times the measured."}, "notes": ["BoltzTraP2 interpolated the bands from 192 irreducible k-points. The sums over the Fermi surface are at 300 K, without spin–orbit coupling. The plasma frequency is Drude's, unscreened. All electrons are taken to have one mean free path λ, which isn't calculated. Correlations that make electrons heavier are left out."], "structure": {"cell": {"a": 4.356, "b": 4.678, "c": 19.03}, "sites": [["Ca", "2a", 0, 0, 0], ["Ca", "2a", 0, 0, 0.3638], ["Ca", "2b", 0, 0.5, 0.6786], ["Ga", "2b", 0, 0.5, 0.117], ["Al", "2b", 0, 0.5, 0.2445], ["Sn", "2a", 0, 0, 0.5356], ["Sn", "2a", 0, 0, 0.8261]], "relaxed_in": "r²SCAN", "starting_structure": "a calculated one from the Open Quantum Materials Database"}, "values": {"plasma_frequency_eV": 2.62, "rms_fermi_velocity_1e5_m_per_s": 5.3, "resistivity_times_mean_free_path_1e-16_ohm_m2": 39.6, "lowest_plasma_frequency_eV": 1.25, "highest_plasma_frequency_eV": 3.09, "resistivity_times_mean_free_path_along_best_axis_1e-16_ohm_m2": 25.5, "resistivity_times_mean_free_path_along_worst_axis_1e-16_ohm_m2": 181}, "ground_state": {"method": "r²SCAN", "program": "dft", "energy_above_hull_meV_per_atom": 5, "magnetic_order": "none"}, "notes_on_the_results": {"notes": ["The plasma frequency is 3.09 eV along b, 3.08 along a and 1.25 along c, with a root mean square of 2.62. On their own k-mesh, these sums have 0.26 states per eV and atom at the Fermi level.", "The resistivity times λ is 25.5 × 10⁻¹⁶ Ω m² along a, 32.1 along b and 181 along c, with a harmonic mean of 39.6."]}, "run_times": {"this_property": ["r²SCAN single point with band energies (7 atoms, 243 k-points, bands at 76 k-points): 28 s on 4 vCPUs (AMD EPYC).", "r²SCAN single point with band energies, 2 runs (7 atoms, 243 k-points): 12 s (bands at 192 k-points) and 19 s (bands at 320 k-points) on 16 vCPUs (AMD EPYC).", "BoltzTraP2, band interpolation and Boltzmann transport, 2 runs (7 atoms, 3 bands): 2 s (76 irreducible k-points) and 3 s (192 irreducible k-points) on 4 vCPUs (AMD EPYC).", "Together these used 10 vCPU-minutes."]}}